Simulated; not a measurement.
{"series": "Guests in place of Si at the (211) twin boundary of WSi2 (C11b)", "what_changes": "the guest", "about": "These values are gathered from the members' own records, and the series may have further members that aren't given here. A pair of members is compared in the methods that have both. The methods disagree on it if two put it in opposite orders, each by more than any stated margin, and it's otherwise too close to tell if one is within that margin. Signs are counted likewise. A percentage is null where the mean size is within the margin. Agreement between methods doesn't show that they're right.", "quantities": [{"quantity": "segregation energy, in eV: the guest's lowest form at the boundary less its lowest in the bulk, so negative where it's bound", "methods_and_checks": [{"for": ["B in place of Si", "C in place of Si", "Mg in place of Si", "Al in place of Si", "P in place of Si", "S in place of Si", "Cl in place of Si", "Ti in place of Si", "Cu in place of Si", "As in place of Si", "Mo in place of Si", "Ru in place of Si", "Sn in place of Si", "Sb in place of Si", "Ta in place of Si", "W in place of Si"], "about": "r²SCAN relaxations, from a learned potential's search, with the other methods as single points on those structures, scaled to their own lattices. They're at 0 K, with one guest in a small periodic cell. A guest is kept to its named sort of site, in the bulk too, though it may prefer another. In our tests on 6 cases in conducting compounds, twice the area moved the lowest segregation energy by 0.03 eV on average (3% of the mean size, and at most 0.05 eV), and the change in the work of separation by 0.02 eV on average (2% of the mean size, and at most 0.03 eV). Harder searches on other potentials found a form over 0.05 eV lower, in the bulk or at the boundary, in 1 of 20 random cases, and on the faces in 1 of 20. The wider cells were of NiAl, RuAl and TiN, the searches were in those, ZrN and TaN, and neither had a silicide or an antisite. The perfect crystal's energy, from which a segregation energy counts, is corrected to a cell of 432 sites, by a method's own change there, or else by that of r²SCAN (or RPBE, for RPBE+D4). In MoSi2 and WSi2 a defect's energy can converge slowly with the cell's size. So a weak binding's sign may differ at a lower coverage. Too few measurements could be compared to pass or fail our segregation energies in conducting compounds. Against the only one, a loosely measured free energy in NiAl, r²SCAN bound the guest too strongly, by 438% of the measured size."}, {"for": ["Co in place of Si"], "about": "r²SCAN relaxations, from a learned potential's search, with the other methods as single points on those structures, scaled to their own lattices. They're at 0 K, with one guest in a small periodic cell. A guest is kept to its named sort of site, in the bulk too, though it may prefer another. In our tests on 6 cases in conducting compounds, twice the area moved the lowest segregation energy by 0.03 eV on average (3% of the mean size, and at most 0.05 eV), and the change in the work of separation by 0.02 eV on average (2% of the mean size, and at most 0.03 eV). Harder searches on other potentials found a form over 0.05 eV lower, in the bulk or at the boundary, in 1 of 20 random cases, and on the faces in 1 of 20. The wider cells were of NiAl, RuAl and TiN, the searches were in those, ZrN and TaN, and neither had a silicide or an antisite. The perfect crystal's energy, from which a segregation energy counts, is corrected to a cell of 432 sites, by a method's own change there, or else by that of r²SCAN (or RPBE, for RPBE+D4). In MoSi2 and WSi2 a defect's energy can converge slowly with the cell's size. So a weak binding's sign may differ at a lower coverage. Too few measurements could be compared to pass or fail our segregation energies in conducting compounds. Against the only one, a loosely measured free energy in NiAl, r²SCAN bound the guest too strongly, by 438% of the measured size."}], "members": [{"member": "B in place of Si", "r²SCAN": -1.08, "PBEsol": -1.06, "RPBE": -1.01}, {"member": "C in place of Si", "r²SCAN": -1.83, "PBEsol": -1.87, "RPBE": -1.75}, {"member": "Mg in place of Si", "r²SCAN": -1.2, "PBEsol": -1.1, "RPBE": -1.04}, {"member": "Al in place of Si", "r²SCAN": -0.57, "PBEsol": -0.51, "RPBE": -0.46}, {"member": "P in place of Si", "r²SCAN": -0.51, "PBEsol": -0.5, "RPBE": -0.51}, {"member": "S in place of Si", "r²SCAN": -1.31, "PBEsol": -1.24, "RPBE": -1.23}, {"member": "Cl in place of Si", "r²SCAN": -1.97, "PBEsol": -1.69, "RPBE": -1.72}, {"member": "Ti in place of Si", "r²SCAN": -2.42, "PBEsol": -2.29, "RPBE": -2.19}, {"member": "Co in place of Si", "note": "In the perfect crystal's larger cell, r²SCAN's final single point has forces of up to 0.88 eV/Å, so that form may lie somewhat lower.", "r²SCAN": -2.06, "PBEsol": -2.46, "RPBE": -2.18}, {"member": "Cu in place of Si", "r²SCAN": -0.43, "PBEsol": -0.3, "RPBE": -0.33}, {"member": "As in place of Si", "r²SCAN": -0.6, "PBEsol": -0.63, "RPBE": -0.69}, {"member": "Mo in place of Si", "r²SCAN": -3.26, "PBEsol": -3.23, "RPBE": -3.05}, {"member": "Ru in place of Si", "r²SCAN": -2.8, "PBEsol": -2.6, "RPBE": -2.5}, {"member": "Sn in place of Si", "r²SCAN": -1.15, "PBEsol": -1.11, "RPBE": -1.12}, {"member": "Sb in place of Si", "r²SCAN": -1.18, "PBEsol": -1.2, "RPBE": -1.21}, {"member": "Ta in place of Si", "r²SCAN": -3.1, "PBEsol": -2.99, "RPBE": -2.86}, {"member": "W in place of Si", "r²SCAN": -3.24, "PBEsol": -3.13, "RPBE": -2.98}], "agreement": {"margin": 0.05, "PBEsol against r²SCAN": {"on_each_member's_sign": {"agree": 17, "disagree": 0}, "on_each_pair's_order": {"agree": 125, "disagree": 2, "too_close_to_tell": 9}, "mean_difference": 0.0471, "mean_absolute_difference_as_percent_of_the_mean_size": 6.2, "mean_absolute_difference_in_changes_between_members_as_percent_of_their_mean_size": 12.4}, "RPBE against r²SCAN": {"on_each_member's_sign": {"agree": 17, "disagree": 0}, "on_each_pair's_order": {"agree": 126, "disagree": 0, "too_close_to_tell": 10}, "mean_difference": 0.111, "mean_absolute_difference_as_percent_of_the_mean_size": 8.2, "mean_absolute_difference_in_changes_between_members_as_percent_of_their_mean_size": 12.9}}}, {"quantity": "change in the ideal work of separation, in eV for each guest, when the boundary is parted into two free faces, with the guest in its lowest form on or just under either face", "methods_and_checks": [{"for": ["B in place of Si", "C in place of Si", "Mg in place of Si", "Al in place of Si", "P in place of Si", "S in place of Si", "Cl in place of Si", "Ti in place of Si", "Cu in place of Si", "As in place of Si", "Mo in place of Si", "Ru in place of Si", "Sn in place of Si", "Sb in place of Si", "Ta in place of Si", "W in place of Si"], "about": "r²SCAN relaxations, from a learned potential's search, with the other methods as single points on those structures, scaled to their own lattices. They're at 0 K, with one guest in a small periodic cell. A guest is kept to its named sort of site, in the bulk too, though it may prefer another. In our tests on 6 cases in conducting compounds, twice the area moved the lowest segregation energy by 0.03 eV on average (3% of the mean size, and at most 0.05 eV), and the change in the work of separation by 0.02 eV on average (2% of the mean size, and at most 0.03 eV). Harder searches on other potentials found a form over 0.05 eV lower, in the bulk or at the boundary, in 1 of 20 random cases, and on the faces in 1 of 20. The wider cells were of NiAl, RuAl and TiN, the searches were in those, ZrN and TaN, and neither had a silicide or an antisite. Too few measurements could be compared to pass or fail our changes to cohesion in conducting compounds. r²SCAN had the right sign for 0 of 2 guests that mechanical tests find to strengthen NiAl's boundaries, or for 2 of 2 with the guest left where the cut finds it. No other compound was checked."}, {"for": ["Co in place of Si"], "about": "r²SCAN relaxations, from a learned potential's search, with the other methods as single points on those structures, scaled to their own lattices. They're at 0 K, with one guest in a small periodic cell. A guest is kept to its named sort of site, in the bulk too, though it may prefer another. In our tests on 6 cases in conducting compounds, twice the area moved the lowest segregation energy by 0.03 eV on average (3% of the mean size, and at most 0.05 eV), and the change in the work of separation by 0.02 eV on average (2% of the mean size, and at most 0.03 eV). Harder searches on other potentials found a form over 0.05 eV lower, in the bulk or at the boundary, in 1 of 20 random cases, and on the faces in 1 of 20. The wider cells were of NiAl, RuAl and TiN, the searches were in those, ZrN and TaN, and neither had a silicide or an antisite. Too few measurements could be compared to pass or fail our changes to cohesion in conducting compounds. r²SCAN had the right sign for 0 of 2 guests that mechanical tests find to strengthen NiAl's boundaries, or for 2 of 2 with the guest left where the cut finds it. No other compound was checked."}], "members": [{"member": "B in place of Si", "r²SCAN": 0.88, "PBEsol": 0.93, "RPBE": 0.91}, {"member": "C in place of Si", "r²SCAN": 0.19, "PBEsol": 0.35, "RPBE": 0.18}, {"member": "Mg in place of Si", "r²SCAN": 0.72, "PBEsol": 0.5, "RPBE": 0.52}, {"member": "Al in place of Si", "r²SCAN": 0.72, "RPBE": 0.6}, {"member": "P in place of Si", "r²SCAN": -0.82, "PBEsol": -0.68, "RPBE": -0.72}, {"member": "S in place of Si", "r²SCAN": -1.88, "PBEsol": -1.6, "RPBE": -1.75}, {"member": "Cl in place of Si", "r²SCAN": -3.64, "PBEsol": -3.26, "RPBE": -3.47}, {"member": "Ti in place of Si", "r²SCAN": 1.06, "PBEsol": 0.91, "RPBE": 0.86}, {"member": "Co in place of Si", "note": "In the perfect crystal's larger cell, r²SCAN's final single point has forces of up to 0.88 eV/Å, so that form may lie somewhat lower.", "r²SCAN": 1.38, "PBEsol": 1.5, "RPBE": 1.34}, {"member": "Cu in place of Si"}, {"member": "As in place of Si", "r²SCAN": -1.44, "PBEsol": -1.24, "RPBE": -1.25}, {"member": "Mo in place of Si", "r²SCAN": 0.17, "PBEsol": 0.15, "RPBE": 0.14}, {"member": "Ru in place of Si", "r²SCAN": -0.03, "PBEsol": -0.05, "RPBE": -0.01}, {"member": "Sn in place of Si", "r²SCAN": -1.27, "PBEsol": -1.21, "RPBE": -1.27}, {"member": "Sb in place of Si", "r²SCAN": -2.21, "PBEsol": -1.98, "RPBE": -2.01}, {"member": "Ta in place of Si", "r²SCAN": 0.7, "PBEsol": 0.62}, {"member": "W in place of Si", "r²SCAN": 0.36, "PBEsol": 0.31, "RPBE": 0.31}]}]}